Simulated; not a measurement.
{"material": "amorphous Si₈₅Y₁₅ oxide", "nominal_atomic_percent": {"O": 65.81, "Si": 29.06, "Y": 5.13}, "how_its_cells_were_made": "The learned potential PET-MAD-S 1.6 cooled 6 melts of about 100 atoms (starting temperature 4100 to 4500 K) at 91 to 99 K/ps, with its pressure corrected to DFT's, to 45% of their starting temperature, and then to 300 K in a few ps. VASP, in r²SCAN+rVV10 without spin, then relaxed each glass's atoms and volume at 0 K. Springs kept the hot anions from pairing. So fast a quench leaves more disorder than a real glass has, and the composition may really crystallise or unmix.", "cell": "Number 2 of 6. One cell's values scatter about the glass's.", "atoms_in_the_cell": {"O": 64, "Si": 29, "Y": 4}, "structure": {"method": "A learned potential's quench, last relaxed in r²SCAN+rVV10 by our DFT code.", "cubic_cell_side_angstrom": 11.081, "positions_angstrom": {"O": [[9.76, 6.46, 9.34], [8.43, 1.27, 9.87], [5.93, 4.64, 4.41], [4.34, 10.36, 3.05], [1.69, 9.73, 10.55], [0.11, 7.61, 10.94], [5.88, 0.28, 10.0], [1.99, 3.02, 9.32], [0.29, 5.68, 1.46], [9.97, 7.29, 6.79], [2.97, 4.75, 0.03], [9.01, 9.63, 6.86], [1.89, 0.67, 8.54], [2.58, 1.06, 10.99], [2.08, 10.63, 1.93], [5.4, 1.14, 1.53], [11.03, 10.54, 5.81], [2.52, 7.8, 1.03], [3.49, 4.84, 5.71], [4.87, 6.76, 8.72], [6.38, 8.18, 3.82], [6.69, 6.34, 10.62], [1.36, 1.78, 6.09], [7.14, 0.06, 7.84], [6.71, 9.91, 1.89], [0.55, 4.46, 6.88], [4.31, 10.11, 0.43], [8.34, 2.15, 3.81], [7.53, 7.11, 8.2], [9.97, 3.03, 8.43], [5.69, 4.46, 7.06], [0.0, 1.51, 10.26], [1.46, 8.11, 5.09], [2.72, 5.2, 8.52], [1.56, 4.96, 3.54], [9.8, 3.05, 5.72], [6.45, 9.09, 6.31], [0.57, 9.56, 8.19], [10.07, 0.55, 8.03], [9.11, 5.66, 0.5], [10.61, 6.31, 4.08], [2.64, 9.91, 6.82], [1.99, 10.92, 4.43], [4.88, 3.64, 2.28], [8.94, 5.03, 7.24], [4.62, 6.19, 2.72], [4.1, 8.71, 5.08], [7.06, 2.44, 6.16], [5.49, 6.72, 5.87], [2.88, 7.28, 6.97], [5.77, 1.72, 4.01], [6.02, 8.76, 9.76], [10.24, 3.83, 3.15], [8.82, 9.06, 3.5], [0.49, 5.0, 10.13], [3.33, 1.68, 3.07], [10.89, 1.38, 4.0], [6.98, 5.14, 1.94], [7.53, 0.09, 5.22], [4.49, 2.13, 7.01], [6.49, 2.51, 8.69], [3.68, 9.95, 9.04], [7.73, 7.61, 1.58], [2.37, 7.56, 9.47]], "Si": [[7.18, 1.63, 4.79], [1.56, 1.56, 9.84], [10.46, 10.28, 7.32], [1.62, 8.07, 10.84], [10.51, 6.09, 10.81], [2.15, 10.17, 8.33], [5.32, 10.63, 1.8], [2.0, 4.58, 9.9], [7.48, 8.69, 2.74], [2.62, 10.62, 0.45], [10.1, 3.92, 7.06], [7.52, 10.26, 6.55], [5.63, 8.18, 5.23], [4.87, 2.12, 2.74], [2.75, 8.59, 5.93], [6.34, 7.2, 9.29], [0.78, 0.71, 5.1], [5.89, 2.86, 7.22], [2.93, 0.11, 3.19], [0.02, 5.2, 2.97], [5.1, 5.16, 5.72], [5.03, 10.0, 9.9], [5.64, 4.99, 2.84], [9.08, 6.52, 7.9], [3.29, 6.72, 8.45], [7.63, 6.17, 0.86], [9.85, 1.64, 9.19], [7.0, 1.05, 9.11], [9.85, 2.64, 4.16]], "Y": [[2.73, 5.82, 1.83], [10.22, 8.3, 4.9], [2.64, 3.12, 7.03], [1.42, 5.89, 5.52]]}}, "density": {"method": "The volume that VASP's r²SCAN+rVV10 gave after the learned potential's quench.", "known_error": "It was 4% from the measured density (root mean square) in 45 oxide glasses and dense films.", "g_per_cm3": 2.68}, "thermal_conductivity": {"method": "Calculated by the harmonic theory of Allen and Feldman, in r²SCAN+rVV10 without spin, by our plane-wave PAW DFT code. That relaxed the cell's atoms again at its volume, to 0.003 eV/Å, and found its force constants by perturbation theory, at 500 eV and Γ. They were interpolated to 4×4×4 wavevectors, with the long-ranged forces of the Born charges. A mode's diffusivity sums its couplings to the others by the heat flux, and we gave that sum's delta function a Gaussian's standard deviation of 1.5 meV, which is four spacings of the lower half of the modes. The modes have Bose–Einstein statistics, and the structure is frozen at every temperature. Anharmonicity, the long free paths of sound waves, any electrons' heat and a film's interfaces are left out.", "known_error": "It usually reads low, and it failed its check on films. For about 55 bulk oxide glasses at room temperature, it gave a median 0.8 of the measured value, and 0.65 to 1.1 for eight in ten. About a quarter of those were measured as diffusivities, which we multiplied by our own heat capacities. For 19 oxide and nitride films the median was 0.8 too, but that range was 0.5 to 1.6, and it predicted the changes between one laboratory's films no better than assuming none. In–Zn and In–Ga–Zn oxides read 0.45 to 0.75, and no oxide of Hf or Zr could be checked. Other temperatures are nearly unchecked, and the cold values can be much lower still, as Si₃N₄'s was at 100 K.", "cautions": ["Some of these results are doubtful; see the notes after them."], "at_300_k_w_per_m_k": 0.819, "along_x_y_and_z_at_300_k_w_per_m_k": [0.876, 0.842, 0.74], "by_temperature_w_per_m_k": {"100 K": 0.406, "150 K": 0.564, "200 K": 0.676, "250 K": 0.757, "300 K": 0.819, "400 K": 0.905, "500 K": 0.96, "600 K": 0.996}, "notes_on_the_results": {"cautions": ["In this cell, some interpolated modes away from Γ are imaginary, and are left out."]}}, "dielectric_response": {"method": "Perturbation theory in r²SCAN+rVV10 by our DFT code, on a shifted 2×2×2 mesh, with the ions' part from the harmonic modes at Γ. One soft mode can dominate that part in a cell.", "known_error": "These weren't themselves checked against measurements. In 356 oxide cells both constants were a median 2% above those of a method in VASP, whose static constant erred by about 25% against measured oxides. That one was 1.6 to 1.8 times too high for five of nine films with much La or Zr, and only 0.4 to 0.6 of the four highest measured constants, those of Nb₂O₅, SrTa₂O₆, LaLuO₃ and a bismuth borate.", "electronic_dielectric_constant": 2.4, "static_dielectric_constant": 5.93, "mean_born_charges_e": {"O": -1.7, "Si": 3.28, "Y": 3.39}}, "run_times": ["r²SCAN+rVV10 relaxation, perturbation theory with a field and Allen–Feldman sums in our DFT code (97 atoms): 383 s on 16 vCPUs (AMD EPYC)."]}